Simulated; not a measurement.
{"formula": "Ca2YAu3", "space_group": "Cmmm", "property": "relaxed structure and formation energy", "method": {"name": "r²SCAN", "program": "our DFT code", "known_error": "On alloys and other crystals with few anions or none in our tests, it missed measured formation enthalpies by 0.05 eV per atom and volumes by 1.5% on average. Its competing phases and elements may have used any of our builds. Put on one zero, their energies agreed within 0.13 meV per atom in nine of ten, but about one magnetic run in fifty ended in another state."}, "notes": ["A learned potential took the relaxation's first steps, and DFT finished it. No distortion of lower symmetry was looked for, except any that an order of spins or orbitals brings, so the crystal may be unstable against one.", "The values with spin–orbit coupling rest on a further run, with no atom moved. All the others leave it out. In our tests on six compounds, our DFT code and VASP differed by 0.01 eV per atom on average in the coupling's effect on the formation energy.", "The hull is built from a list of measured and predicted phases of these elements, in the same method. Most of those were relaxed by a learned potential and then loosely by DFT, which in a few left the potential's cell as it was.", "In our tests the cohesive energies of 22 transition metals missed by 0.4 eV per atom on average, and a compound carries its elements' errors in proportion.", "The states at the Fermi level are averaged over about 0.1 eV.", "A label such as Au1 counts that element's sites, in the structure's order.", "The formation energy is relative to fcc Ca, hcp Y (ferromagnetic in r²SCAN, unlike the real metal; the moments lower that metal by about 40 meV per Y atom) and fcc Au.", "Our list of phases has no other structure of this formula, so none was compared."], "structure": {"cell": {"a": 5.075, "b": 15.42, "c": 3.57}, "sites": [["Ca", "4i", 0, 0.3311, 0], ["Y", "2a", 0, 0, 0], ["Au", "2c", 0.5, 0, 0.5], ["Au", "4j", 0, 0.1569, 0.5]], "relaxed_in": "r²SCAN", "before_relaxation": {"source": "a calculated one from the Alexandria database", "space_group": "Cmmm", "cell": {"a": 5.103, "b": 15.49, "c": 3.623}, "sites": [["Ca", "4i", 0, 0.3314, 0], ["Y", "2a", 0, 0, 0], ["Au", "2c", 0.5, 0, 0.5], ["Au", "4j", 0, 0.1571, 0.5]]}}, "values": {"formation_energy_eV_per_atom": -0.858, "energy_above_hull_meV_per_atom": 29, "cohesive_energy_eV_per_atom": 3.95, "band_gap_eV": 0.0, "states_at_fermi_level_per_eV_per_atom": 0.58, "unenhanced_sommerfeld_coefficient_mJ_per_K2_per_mol_of_atoms": 1.37, "density_g_per_cm3": 9.04, "volume_Å3_per_atom": 23.28, "magnetic_order": "none", "formation_energy_with_spin_orbit_eV_per_atom": -0.874, "band_gap_with_spin_orbit_eV": 0.0, "states_at_fermi_level_with_spin_orbit_per_eV_per_atom": 0.54, "dimensions_of_bonding": 3, "is_polar": false, "nearest_neighbours_Å": {"Y–Au": 3.01, "Ca–Au": 3.11}, "neighbours": {"Ca": "8 Au (4 at 3.11, 2 at 3.16 and 2 at 3.23 Å), 4 Ca (2 at 3.56 and 2 at 3.57 Å) and 2 Y at 3.64 Å", "Y": "8 Au (4 at 3.01 and 4 at 3.10 Å), 2 Y at 3.57 Å and 4 Ca at 3.64 Å", "Au1": "4 Y at 3.10 Å, 4 Ca at 3.16 Å and 6 Au (4 at 3.51 and 2 at 3.57 Å)", "Au2": "2 Y at 3.01 Å, 6 Ca (4 at 3.11 and 2 at 3.23 Å) and 4 Au (2 at 3.51 and 2 at 3.57 Å)"}, "lowest_mixture_of_other_formulas": [{"formula": "CaAu", "space_group": "P2_1/m", "share_of_atoms": 0.667, "formation_energy_eV_per_atom": -0.853, "structure_is_by_analogy": true}, {"formula": "YAu", "space_group": "Cmcm", "share_of_atoms": 0.333, "formation_energy_eV_per_atom": -0.957, "structure_is_from": "the Materials Project"}], "energy_above_that_mixture_meV_per_atom": 29}, "notes_on_the_results": {"notes": ["The relaxed crystal is itself among the listed phases, one from Alexandria.", "No lower state came from starting with parallel spins."]}, "run_times": {"relaxation_and_ground_state": ["The learned potential PET-MAD, first guess at the structure, which DFT may not use (6 atoms): 17 s on 4 vCPUs (AMD EPYC).", "Our DFT code, r²SCAN single point, 5 runs (6 atoms): from 5 s (240 k-points, light settings) to 16 s (80 k-points, spin-polarised) on 4 vCPUs, summing to 51 s.", "Our DFT code, r²SCAN relaxation, 2 runs (6 atoms, 5 steps): 20 s (640 k-points) and 21 s (288 k-points) on 4 vCPUs.", "Our DFT code, r²SCAN single point with band energies (6 atoms, 320 k-points, bands at 254 k-points): 11 s on 4 vCPUs (Intel Xeon 6975P-C).", "Our DFT code, r²SCAN single point with density of states (6 atoms, 140 k-points, 1,120-point k-mesh for the density of states): 14 s on 4 vCPUs (Intel Xeon Platinum 8488C).", "Our DFT code, r²SCAN+SOC single point with density of states (6 atoms, 140 k-points, 1,120-point k-mesh for the density of states): 55 s on 4 vCPUs (Intel Xeon Platinum 8488C).", "Together these used 13 vCPU-minutes."]}}